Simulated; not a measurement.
{"formula": "CsAuH4", "space_group": "C2/c", "property": "spin–orbit splittings at the band edges", "method": {"name": "r²SCAN with spin–orbit coupling", "program": "dft", "known_error": "In our tests on 11 semiconductors with no atom heavier than tellurium, r²SCAN's split-off energies were typically 5% under the measured ones (in Carrier and Wei, arXiv:cond-mat/0403409), while its gaps are usually too narrow, and its spin splittings have had only one test against measurement (Sakano et al., arXiv:1205.3005)."}, "notes": ["The bands, and so the gap, were made self-consistent with spin–orbit coupling, with no atom moved.", "The crystal has an inversion, which with time reversal keeps every level twofold, so no band's spins are split.", "Coordinates of k are in the reciprocal axes of the conventional cell.", "The remaining notes are on the crystal's structure and ground state.", "The gap in r²SCAN is typically 20 to 30% too narrow, by our tests."], "caution": "Some of these results are doubtful; see the notes after them.", "structure": {"cell": {"a": 10.352, "b": 5.63, "c": 8.846, "beta": 108.93}, "sites": [["Cs", "4e", 0, 0.213, 0.25], ["Au", "4c", 0.25, 0.25, 0], ["H", "8f", 0.0861, 0.2979, 0.9338], ["H", "8f", 0.2231, 0.0107, 0.0893]], "relaxed_in": "r²SCAN", "starting_structure": "a calculated one, made by putting other elements into a structure from the Materials Project or the Crystallography Open Database and relaxing it with the learned potential PET-OMat"}, "values": {"r²SCAN_gap_without_the_coupling_eV": 4.14, "r²SCAN_gap_with_the_coupling_eV": 4.08, "valence_top_at": "Γ", "conduction_bottom_at": "near k = (0.47, 0.33, −0.11)", "valence_spin_splitting_meV": 0, "valence_spin_splitting_coefficient_α_eV_Å": 0, "conduction_spin_splitting_meV": 0, "conduction_spin_splitting_coefficient_α_eV_Å": 0}, "ground_state": {"method": "r²SCAN", "program": "dft", "energy_above_hull_meV_per_atom": 36, "magnetic_order": "none"}, "notes_on_the_results": {"notes": ["Without the coupling, the valence edge at Γ has three levels within 479 meV. With it, the second pair of levels there lies 323 meV lower than the first, and the third 646 meV lower. The closest fit to one threefold level has a split-off energy of 354 meV. That doesn't count as a value, since levels so far apart may be unrelated, and fit by chance.", "Without the coupling, the conduction edge isn't a threefold level that lies clear of the other bands, so it gets no split-off energy."]}, "run_times": {"this_property": ["r²SCAN+SOC single point with band energies (12 atoms, 48 k-points, with a search for the band edges over many further k-points): 10 s on 16 vCPUs (AMD EPYC)."]}}